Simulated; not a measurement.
{"film": "amorphous Ga–Zn oxide (Ga:Zn = 2:1)", "defect": "an oxygen vacancy", "series": "Oxygen vacancies in amorphous Ga–Zn oxide (Ga:Zn = 2:1), from site to site", "method": "Plane-wave PAW DFT in our DFT code, at the one k-point (¼, ¼, ¼) and at the film's own fixed lattice. r²SCAN found the structures, with the middle of a smooth cutoff at 330 eV in the searches and then at 540 eV. HSE06, DD-PBE0 and HISS are single points at those structures, at 510 eV. DD-PBE0 has 1/ε∞ = 0.313 of exact exchange, by the film's calculated ε∞, and HISS is a double range-separated hybrid. An even number of electrons was relaxed without spin, and then tested for a lower magnetic state in r²SCAN, but in the hybrids only at saddles with a narrow gap. \"HSE06, relaxed\" is no single point, but has each structure converged again in HSE06. At each charge DFT relaxed starting structures about the site, and for a full shell that stayed there a learned potential proposed more. The lowest form at the site was taken, which needn't be the lowest in the cell. Where hops were searched, it then settled, step by step, into any lower minimum that it reaches with its electrons kept, either over less than 0.2 eV or, if that minimum is no hop away, by a way no higher than its lowest hop. Values are for the settled form unless they say otherwise. A vacancy lies at that O site of the perfect film which is left over when all O are matched to those by the least movement, so it can move while trapped electrons stay on some of the same metals. An ionised one often settles at another site, and its main level then includes that move. Annealing, which wasn't done, would let an ionised one find lower sites and the glass close up further about it, and so raise its levels. A formation energy has the Fermi level at the conduction edge, counts O from ½O₂ and H from ½H₂ at rest, and has Kumagai and Oba's correction for a charge's images. A level (q/q′) is the Fermi level at which those charges tie. Levels are counted from the same method's conduction edge in the perfect cell, with its atoms at rest, so a negative one is in the gap and a positive one in the band. That edge is at Γ, from a 2×2×2 mesh. Electrons that spread over more than a quarter of the atoms are the band's, and give no value. Atoms' shares and charges, lengths and harmonic wavenumbers are r²SCAN's. A free energy adds the ideal gas and three modes for each atom that comes or goes, and no other change in the film's vibrations or edges. To see whether the glass itself had relaxed, each full shell's form was undone, with any missing O put back in the best of up to 25 holes. A form one hop away wasn't, and may include such a gain. It's the end of one of the lowest few hops, and others may end lower. In, Ga and Zn count as bonded to O within 2.65, 2.35 and 2.5 Å, and to H within 2.45, 2.2 and 2.25. A bond to O is broken or made if it passes that by 0.15 Å on both sides. Coordinates are in Å from the O, the vacant site, the H or the middle of two H.", "film's_making": "The film is modelled by 8 cubic, periodic and stoichiometric cells of 168 atoms, with no surface and no hydrogen of their own. A learned potential cooled each from a melt, at 10 K/ps from 1,900 to 700 K, at no pressure. r²SCAN relaxed the cells to zero pressure, though a cube keeps a shear stress of about 1 GPa, and aged them: it put a vacancy (neutral, and +2) or a proton at each O, or a hydride beside each metal atom, relaxed, undid that and relaxed again, and kept any form that was over 0.04 eV lower with no O–O or metal–metal bond. A wider search can still find lower ones. A sputtered or ALD film isn't made so, and its structure may differ.", "known_errors": "At 34 sites r²SCAN's search was repeated with twice the effort and another seed. Of their 60 forms, 49 kept their energy within 0.05 eV. Seven came out lower, by up to 0.4 eV (about 30% of r²SCAN's gap), and four higher, by up to 0.75. Forms in five compositions were relaxed again in cells eight times as large, in r²SCAN at the lower cutoff and with no new search. Some bare vacancies then gave their electrons to the band, and fell by 0.4 to 1.5 eV (30% of r²SCAN's gap or more), so the small cell can hold forms that a film wouldn't. They were all three neutral ones whose filled level lay within 0.3 eV of the conduction edge, three of 13 from there to 0.7, and seven of nine at +1 within 0.6, but none of 13 deeper forms. With electrons kept at the defect, 39 levels moved by 0.05 eV (root mean square; 4% of that gap), and 81 formation energies by 0.06, but 20 others, in which more than five atoms move over 0.5 Å, by 0.18 (15%). At the same structures, 16 r²SCAN levels differed in VASP by 0.04 eV, and 40 formation energies by 0.07 (root mean squares; 3 and 5% of the gap). From each method's conduction edge, 29 levels lay on average 0.57 eV higher in r²SCAN than in the RPA with G₀W₀'s edge, and 0.40 higher in HSE06 (19 and 14% of G₀W₀'s gap). DD-PBE0's and HISS's differed from the RPA's by 2 and 5% of it (root mean squares), though their gaps are 17% wider. Where the ionised vacancy barely stays at its site, how far it settles depends on the search. ", "lab_check": "We found no measured thermodynamic level or formation energy of this defect in an amorphous film, so those and their trends with composition are unchecked. In crystalline ZnO, each method makes the vacancy deep, with no stable +1 charge, as is observed. Its filled level's depth there was 32% (1.0 eV) less than its absorption peak's energy in HSE06, which misses our bar of 0.8 eV, and 9 to 11% less in DD-PBE0 and HISS. With no bar set, 53 neutral vacancies' filled levels in amorphous InGaZnO₄ were compared with the mean optical depths of states in two sorts of transistor, which were put down to vacancies only by comparison with DFT. On average HSE06's were 17 and 31% too shallow, DD-PBE0's 36 and 13% too deep, and HISS's within 15%. HSE06's gap of amorphous InGaZnO₄ is 21% under measured ones, and DD-PBE0's and HISS's are 8 to 9% over.", "cell": {"atoms": "Ga48 Zn24 O96", "side_Å": 12.84, "film's_density_g/cm³": 5.08}, "site": "cell 6, site 94 (Ga2Zn), an O that was chosen at random, apart from its cell's others", "that_O_in_the_perfect_film": {"its_metals_(and_how_many_O_each_has)": "Ga at 1.85 Å (4 O), Ga at 1.86 Å (4 O), Zn at 1.98 Å (4 O)", "Bader_charge_e": -1.32, "electron's_potential_energy_over_the_mean_at_O_eV": -0.06, "atoms_within_3.5_Å_xyz": "O 0.00 0.00 0.00; Ga -1.83 -0.04 0.23; Ga 1.08 0.65 -1.37; Zn 1.25 -1.21 0.93; O -0.14 -2.04 2.12; O 0.34 -0.04 -2.96; O -1.85 2.42 -0.34; O 0.96 2.48 -1.54; O 2.80 0.04 -1.27; O -2.45 -1.82 0.35; O -2.80 0.20 -1.37; O 1.84 -2.58 -0.25; O -2.60 0.83 1.71; O 2.47 -0.20 2.11"}, "cell's_gap_eV": {"r²SCAN": 2.04, "HSE06": 3.28, "DD-PBE0": 4.63, "HISS": 4.24, "HSE06, relaxed": 3.31}, "calculated_static_permittivity_in_the_correction": 10.4, "charges": [{"charge": "+2", "starting_structures": "28, of which 5 went to another place or bonding", "has_settled_at_another_O_site": {"its_metals_(and_how_many_O_each_has)": "Ga at 1.81 Å (4 O), Ga at 1.85 Å (4 O), Zn at 1.99 Å (4 O)", "Bader_charge_e": -1.34, "electron's_potential_energy_over_the_mean_at_O_eV": 0.46}, "from_the_chosen_site_Å": 3.07, "film's_change": {"furthest_move": "O by 3.10 Å", "move_over_0.5_Å": "7 O, 1 Zn and 3 Ga", "bonds_broken": "2 Ga–O and 3 Zn–O", "bonds_made": "6 Ga–O and 3 Zn–O"}, "atoms_within_3.5_Å_xyz": "O -1.02 -1.85 -0.76; Ga -1.22 -0.36 -1.96; O 0.23 0.70 -2.29; Ga 0.05 -2.43 0.67; Ga -0.72 0.23 2.52; O -0.75 -1.56 2.11; O 1.12 0.59 2.44; O -1.61 1.59 1.68; O 1.04 2.74 0.18; O -2.82 0.18 -1.17; O 1.86 -2.43 0.32; Zn 1.06 2.35 -1.73; O 2.67 -0.30 -1.60; Ga 1.35 -0.72 -3.02; Zn -3.09 1.41 0.33; Ga 1.73 2.29 1.86", "formation_energy_eV": {"r²SCAN": 3.57, "HSE06": 3.91, "DD-PBE0": 5.08, "HISS": 4.91, "HSE06, relaxed": 3.95}, "of_which_the_images'_correction_in_r²SCAN_eV": 0.48, "formation_energy_at_the_chosen_site,_before_it_settles_eV": {"r²SCAN": 5.15, "HSE06": 5.5, "DD-PBE0": 6.66, "HISS": 6.6, "HSE06, relaxed": 5.53}}, {"charge": "+1", "starting_structures": "3, of which 1 gave electrons to the conduction band", "trapped_electrons": {"of_the_highest_filled_level": "Ga with 3 O has 27% (and gains 0.49 e), Zn with 3 O has 19% (and gains 0.24 e)", "closest_of_those_metals": "Ga–Zn at 2.80 Å, against 2.96 in the perfect film"}, "film's_change": {"furthest_move": "O by 0.66 Å", "move_over_0.5_Å": "1 O", "bonds_made": "1 Ga–O and 1 Zn–O"}, "trapped_electrons'_Kohn–Sham_level_eV": {"r²SCAN": -1.81, "HSE06": -2.59, "DD-PBE0": -3.81, "HISS": -3.29, "HSE06, relaxed": -2.48}, "formation_energy_eV": {"r²SCAN": 5.81, "HSE06": 6.06, "DD-PBE0": 6.75, "HISS": 6.9, "HSE06, relaxed": 6.07}, "of_which_the_images'_correction_in_r²SCAN_eV": 0.18}, {"charge": "0", "starting_structures": "28", "trapped_electrons": {"of_the_highest_filled_level": "Ga with 3 O has 18% (and gains 0.63 e), Ga with 3 O has 17% (and gains 0.61 e)", "closest_of_those_metals": "Ga–Ga at 2.67 Å, against 3.39 in the perfect film"}, "film's_change": {"furthest_move": "O by 0.77 Å", "move_over_0.5_Å": "1 O and 1 Ga", "bonds_broken": "1 Ga–O", "bonds_made": "1 Zn–O"}, "atoms_within_3.5_Å_xyz": "Ga 0.62 0.63 -1.12; Ga -1.65 -0.02 0.12; Zn 1.59 -1.18 0.83; O 2.34 0.01 -0.66; O -0.04 -1.85 1.92; O 0.28 -0.06 -2.90; O -2.39 -1.78 0.24; O 0.85 2.44 -1.53; O -2.54 0.84 1.60; O -2.80 0.28 -1.39; O -1.87 2.62 -0.39; O 2.46 -0.13 2.25; O 1.90 -2.73 -0.22", "trapped_electrons'_Kohn–Sham_level_eV": {"r²SCAN": -1.92, "HSE06": -2.74, "DD-PBE0": -3.94, "HISS": -3.42, "HSE06, relaxed": -2.73}, "formation_energy_eV": {"r²SCAN": 4.41, "HSE06": 4.27, "DD-PBE0": 4.37, "HISS": 4.63, "HSE06, relaxed": 4.26}, "a_lower_form_one_hop_away": {"hop": "the vacancy moves", "barrier_in_r²SCAN_eV": 1.86, "formation_energy_eV": {"r²SCAN": 4.0, "HSE06": 3.84, "DD-PBE0": 3.95, "HISS": 4.19, "HSE06, relaxed": 3.84}}}], "level_(+2/0)_from_the_conduction_edge_eV": {"r²SCAN": 0.42, "HSE06": 0.18, "DD-PBE0": -0.36, "HISS": -0.14, "HSE06, relaxed": 0.16}, "that_level_with_the_lower_forms_one_hop_away_eV": {"r²SCAN": 0.22, "HSE06": -0.03, "DD-PBE0": -0.57, "HISS": -0.36, "HSE06, relaxed": -0.05}, "stable_charge_at_the_conduction_edge,_before_any_hop": {"r²SCAN": "+2", "HSE06": "+2", "DD-PBE0": "0", "HISS": "0", "HSE06, relaxed": "+2"}, "those_methods_agree_on_it": false, "levels_with_every_charge_at_the_chosen_site_eV": {"(+2/0)": {"r²SCAN": -0.37, "HSE06": -0.62, "DD-PBE0": -1.15, "HISS": -0.98, "HSE06, relaxed": -0.64}, "(+2/+1)": {"r²SCAN": 0.66, "HSE06": 0.57, "DD-PBE0": 0.08, "HISS": 0.3, "HSE06, relaxed": 0.54}, "(+1/0)": {"r²SCAN": -1.4, "HSE06": -1.8, "DD-PBE0": -2.38, "HISS": -2.27, "HSE06, relaxed": -1.81}}, "correlation_energy_U_there,_the_second_electron's_level_less_the_first's_eV": {"r²SCAN": -2.06, "HSE06": -2.36, "DD-PBE0": -2.46, "HISS": -2.56, "HSE06, relaxed": -2.35}, "notes": ["In HSE06 and relaxed HSE06, the other charge is the stable one after that hop."], "note_on_the_runs": "A run of rough relaxations has up to four, with the time of all and the steps of the longest.", "run_times": ["rough r²SCAN relaxations of a search, in our DFT code, 31 runs (167 to 168 atoms): 83 to 2,653 s each on 4 vCPUs (AMD EPYC, AMD EPYC 9755, Intel Xeon).", "relaxations with a learned potential, and not DFT, 2 runs (167 atoms): 6 to 7 s each on one shared H100.", "rough r²SCAN relaxations of a search, in our DFT code (168 atoms): 169 s on 8 vCPUs (AMD EPYC 9755).", "rough r²SCAN relaxations of a search, in our DFT code, 9 runs (167 to 168 atoms): 10 to 46 s each on one H100.", "r²SCAN relaxation and single point, in our DFT code, 4 runs (167 atoms): 12 to 27 s each on one H100.", "single points in HSE06, DD-PBE0, HISS, with the search for lower states, in our DFT code, 5 runs (167 to 168 atoms): 36 to 148 s each on one H100.", "HSE06 relaxation and single point, in our DFT code, 5 runs (167 to 168 atoms): 20 to 74 s each on one H100.", "the molecule O₂ in each method, in our DFT code (2 atoms): 43 s on one H200.", "r²SCAN force constants by finite differences, in our DFT code (168 atoms): 350 s on 8 vCPUs (AMD EPYC 9755).", "r²SCAN relaxation and single point, in our DFT code (168 atoms): 210 s on 8 vCPUs (AMD EPYC).", "single points in r²SCAN, HSE06, DD-PBE0, HISS, with the search for lower states, in our DFT code (168 atoms): 120 s on one H100.", "single points in HSE06, with the search for lower states, in our DFT code (168 atoms): 36 s on one H100."]}